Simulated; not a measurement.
{"formula": "Ni3Pt", "space_group": "I4/mmm", "property": "magnetocrystalline anisotropy and orbital moments", "method": {"name": "r²SCAN with spin–orbit coupling, in the projected form, by second variation, summed by tetrahedra, without the spins' canting", "program": "dft", "known_error": "On 20 ferromagnetic metals in our tests, given their measured structures and orders, it had the measured easy direction for 16 and the anisotropy constant within a factor of two for 10, but another order can reverse its sign. r²SCAN has no unique form for spins that can tilt. On 60 random magnets with small cells, in the DFT code but with smearing, older PAW data and coarser k-meshes, the spin–orbit part in its multicollinear form, which we trust less, differed from the projected form's by a median of 21%, and had the other sign for 6."}, "notes": ["The anisotropy field is 2K/M, the magnetic hardness is √(K/μ₀M²), and the bound on the energy product is for a coercivity as large as that field.", "With so heavy an element, second variation can be a third off a self-consistent result.", "The anisotropy is for 0 K, and includes the dipolar energy. We haven't tested the orbital moments against measurements.", "An element's sites are numbered as they come in the structure.", "The remaining notes are on the crystal's structure and ground state.", "r²SCAN can give a metal moments that are too large, or that the real one lacks, and can choose the wrong order."], "values": {"anisotropy_constant_MJ_per_m3": 2.92, "anisotropy_energy_meV_per_magnetic_atom": 0.29, "easy_axis": "c", "direction_is_clear_of_the_k_point_error": true, "anisotropy_field_T": 11, "magnetic_hardness_parameter": 2.8, "bound_on_the_energy_product_kJ_per_m3": 93, "spin_magnetisation_T": 0.68, "orbital_moments_μB": {"spins along c": {"Ni1": 0.058, "Ni2": 0.051, "Ni3": 0.011, "Pt": 0.109}, "spins along [110]": {"Ni1": 0.031, "Ni2": 0.031, "Ni3": 0.052, "Pt": 0.112}}}, "measured": ["Measured on Ni0.75Pt0.25 (alloy): saturation moment per atom 0.44 μB."], "structure": {"cell": {"a": 3.627, "c": 14.441}, "sites": [["Ni", "4c", 0, 0.5, 0], ["Ni", "4d", 0, 0.5, 0.25], ["Ni", "4e", 0, 0, 0.1249], ["Pt", "4e", 0, 0, 0.3748]], "relaxed_in": "r²SCAN", "starting_structure": "a calculated one from the Alexandria database"}, "ground_state": {"method": "r²SCAN", "program": "dft", "energy_above_hull_meV_per_atom": 0, "magnetic_order": "ferromagnetic"}, "notes_on_the_results": {"notes": ["Spin–orbit coupling is added to the collinear state by second variation. In r²SCAN the spin moments within atomic spheres are Ni1 0.89, Ni2 0.88, Ni3 0.89, Pt 0.35 μB. The magnetic atoms are taken to be those of Ni1, Ni2 and Ni3.", "The easy axis is c. Spins at right angles to it, along [110], cost 0.288 meV per magnetic atom more, so K = 2.92 MJ/m³, to within about 0.14 from the k-points and how they are summed.", "In meV per magnetic atom, the energy along [110] less that along c is made of +0.316 from spin–orbit coupling in second variation with smearing, −0.028 from removing the smearing and +0.000 from the dipolar fields between the atoms (without a sample's shape). Half the change in each element's spin–orbit energy is Ni −0.049, Pt +0.327. That splits what two elements cause together equally between them, and would add up to the first part if second order were exact.", "Orbital moments are means over a site's atoms, projected on orthogonalised (Löwdin) atomic orbitals, in second variation, and positive where parallel to the atom's spin.", "The dipolar part is summed over the spin density of the run without spin–orbit coupling. It leaves out each atom's field on itself, taking an atom to be all the points that lie nearest to it.", "In its projected form, r²SCAN sees the spin density only along the direction that is being tested, so a tilt of the spins away from that direction has no exchange field. Symmetry lets the spins cant when they lie along some of these directions. The projected form leaves out the energy of that canting, which can exceed the whole anisotropy, and reverse its sign.", "The finest k-mesh has 4,096 points. The directions' energies are summed on it by tetrahedra, which have no smearing but converge more slowly with the k-mesh. The density, the spin and orbital moments and the elements' shares have a Gaussian smearing of 0.1 eV. The PAW data and the cutoff, of 627 eV, are the defaults of the DFT code."]}, "run_times": {"this_property": ["r²SCAN single point (8 atoms, 512 k-points, spin-polarised): 34 s on 4 vCPUs (Intel Xeon).", "NumPy and SciPy, dipolar sum over the spin density: 5 s on 4 vCPUs (Intel Xeon).", "r²SCAN single point with force-theorem magnetic anisotropy, continued from the converged state, 2 runs (8 atoms, 512 k-points, spin-polarised): 98 s and 4.9 min (4,096-point k-mesh for the non-self-consistent bands) on 4 vCPUs (Intel Xeon).", "Together these used 29 vCPU-minutes."]}}